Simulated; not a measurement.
{"formula": "La4AuGe", "space_group": "Pnma", "property": "Bader charges", "method": {"name": "r²SCAN, with Bader's analysis of the density", "program": "our DFT code", "known_error": "In our tests on over 100 crystals, our DFT code's and VASP's mean charges of an element differed by 0.01 e in the median, and by about 0.3 e at most, in perchlorates, where our DFT code's match a calculation with all the electrons."}, "notes": ["Sites are numbered by element in the order of the structure's list, and are given only where an element's atoms differ by 0.05 e or more.", "A Bader charge is not an oxidation state: in a salt it's usually smaller, and in an alloy it also counts how the atoms share the space.", "Our own script averages the atoms' charges, and gives any maximum of the density on a bond between two like atoms of a non-metal or metalloid to those atoms.", "Electrons between the atoms, as in an electride, count as an atom's unless the density has a maximum there.", "The values leave out spin–orbit coupling.", "The remaining notes are on the crystal's structure and ground state.", "r²SCAN can give a metal moments that are too large, or that the real one lacks, and can choose the wrong order."], "values": {"mean_charges_e": {"La": 1.01, "Au": -2.12, "Ge": -1.91}, "charges_of_unlike_sites_e": {"La1": 0.98, "La2": 0.9, "La3": 1.17, "La4": 0.98}, "mean_basin_volumes_Å3": {"La": 27.6, "Au": 36.9, "Ge": 34.8}}, "structure": {"cell": {"a": 8.243, "b": 4.612, "c": 19.173}, "sites": [["La", "4c", 0.014, 0.25, 0.2201], ["La", "4c", 0.0258, 0.25, 0.928], ["La", "4c", 0.1347, 0.25, 0.4325], ["La", "4c", 0.1472, 0.25, 0.6563], ["Au", "4c", 0.2526, 0.25, 0.053], ["Ge", "4c", 0.2802, 0.25, 0.8091]], "relaxed_in": "r²SCAN", "starting_structure": "a calculated one from the Alexandria database"}, "ground_state": {"method": "r²SCAN", "program": "our DFT code", "energy_above_hull_meV_per_atom": 37, "magnetic_order": "ferromagnetic"}, "run_times": {"this_property": ["Our DFT code, r²SCAN single point with Bader charges (24 atoms, 140 k-points, spin-polarised): 4.7 min on 16 vCPUs (Intel Xeon)."]}}